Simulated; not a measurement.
{"fragment": "C2H2", "formula": "C2H2", "covered_by": "Zn*, 16 in the cell, or 15.5 a nm²", "face": "Ir(111)", "about": "Part of a network of reactions for the thermal atomic layer deposition of Ir on itself. The slab was cut from the crystal at rev-vdW-DF2's lattice (a = 3.859 Å), and is 11.1 Å thick, with its lowest 67% of atoms held. In rev-vdW-DF2's tests of this slab with Cl, CO and an adatom, a finer k-mesh than the energies' moved an energy of adsorption by up to 0.02 eV (1.0%), a wider cell (where the site was the same) by 0.05 eV (2.3%), and more held layers by 0.06 eV (2.9%), where the percentages are of those energies' mean size.", "method": "Plane-wave PAW DFT in our DFT code. rev-vdW-DF2 made the structures and vibrations, from starts that learned potentials proposed, and r²SCAN+rVV10, optB88-vdW and RPBE are single points on those structures. optB88-vdW is close kin to rev-vdW-DF2, so their agreement shows little. RPBE has no dispersion, so it binds large fragments too weakly, to the slab and to each other. A star marks what is adsorbed. Energies are electronic, with no zero-point energy unless they say so. PET-MAD ran with D3 dispersion. The slab is Ir96, with its lowest 64 atoms held, in a cell of 1.03 nm² by 30 Å, with a dipole correction. Its k-mesh is 2×2 shifted for structures and 3×3 shifted for energies, which are extrapolated from a Gaussian smearing of 0.2 eV. Each energy had a search for lower electronic states. rev-vdW-DF2's also tested for a magnet, and the other methods have spin only where it found one. In a bond or a structure the slab's atoms are marked (s) and the layer's (l), and z is from the slab's highest atom under the layer alone. Atoms count as bonded within 1.22 times the sum of their covalent radii plus 0.1 Å, and hollows of different stacking aren't told apart. Wavenumbers are with the slab held still, so by the reduced mass the stretch of a bond to one of its atoms is too low, by up to about half where that atom is much the lighter. The layer is held still too, so the stretch of a heavy atom's bond to one of its light atoms can be several times too low. The layer serves as the surface. Its atoms stay near their places in the lowest arrangement found in which all touch the slab, and none of the slab's moves by over about 1.8 Å. Each energy is taken against that layer alone. Whatever the equation names is added to the whole layer. Whether such a layer would form, or last at a process's temperature, isn't tested here.", "the_layer_alone_in_rev-vdW-DF2": {"copies_by_their_bonds": {"Zn to 3 Ir": 16}, "contacts_of_bonding_length_between_copies": {"Zn–Zn": 48}}, "known_errors": ["Against 9 binding energies of H, O and small molecules on Ru, Rh and Ir, derived from measurements, the mean absolute error was 0.33 eV (29% of the mean size) in rev-vdW-DF2, 0.49 (43%) in r²SCAN+rVV10, 0.33 (29%) in optB88-vdW and 0.29 (25%) in RPBE. In rev-vdW-DF2, all of them were too strong. RPBE's error is mostly that of NH₃ and two alkanes, which it binds too weakly or not at all. In rev-vdW-DF2, 7 differences between them of over 0.2 eV (0.61 on average) were 25% off, and 100% had the right sign. So rev-vdW-DF2 missed our pass mark (0.2 eV and 25%, with differences under 50% off and 85% right in sign). Trends between faces are barely tested. No measured case had a halogen, a precursor or a large ligand, or was on Mo or a compound.", "That check is of clean faces. Among spectators only two values were checked, water's binding among O on Ru and CO's barrier to burning among O on Rh (with 0.44 of a layer, against the measured 0.5), and the mean absolute error was 0.18 eV (20% of the mean size) in rev-vdW-DF2, 0.33 (37%) in r²SCAN+rVV10, 0.18 (21%) in optB88-vdW and 0.27 (30%) in RPBE. These are too few for a pass.", "A lower arrangement may exist. A fragment that is no step's reactant has seldom had such a start.", "Of 161 random states and tops on covered faces, a search twice as long from another seed found one lower by over 0.1 eV for 29 (18%), by 1.12 eV at most, and only a higher one for 25. It found one for 1 of the 2 that had none.", "In 14 random cases with no spin in the narrower cells, VASP's r²SCAN+rVV10 gave the saddles' heights over their two ends within 0.008 eV of this program's on average (1.0% of their mean size), and 0.04 eV at worst."], "search": "The learned potential PET-MAD relaxed 40 starts, and then 16 changes to the lowest. Another learned potential relaxed the lowest again, with more starts. DFT relaxed 2 of the proposed structures.", "reaction": "C2H2(g) → C2H2*", "its_energy_eV": {"covered": {"rev-vdW-DF2": -0.76, "r²SCAN+rVV10": -1.09, "optB88-vdW": -0.72, "RPBE": -0.07, "range": "1.02 eV, 155% of their mean size (0.37 eV without RPBE)", "signs": "agree"}, "clean": {"rev-vdW-DF2": -3.06, "r²SCAN+rVV10": -3.38, "optB88-vdW": -2.89, "RPBE": -2.31}}, "rise_from_the_clean_face_eV": {"rev-vdW-DF2": 2.29, "r²SCAN+rVV10": 2.29, "optB88-vdW": 2.17, "RPBE": 2.24, "range": "0.12 eV, 5% of their mean size (0.12 eV without RPBE)", "signs": "agree"}, "in_rev-vdW-DF2": {"bonded": "C to 2 Zn (×2)", "bonded_on_the_clean_face": "C to 2 Ir (×2)", "bonds_to_the_slab_Å": {"C1–Zn(l)": [2.01, 2.31], "C3–Zn(l)": [2.01, 2.31]}, "own_bonds_Å": {"C1–H2": 1.1, "C1–C3": 1.37, "C3–H4": 1.1}, "bader_charge_e": -0.74, "bader_charges_e": {"C1": -0.4, "H2": 0.03, "C3": -0.4, "H4": 0.03}, "work_function_eV": {"the_layer_alone": 4.69, "with_it": 4.48}, "wavenumbers_cm-1": "180 205 236 418 503 639 966 1013 1186 1354 2931 2959", "structure_Å": "C1 0.00 0.00 3.81; H2 0.03 -0.66 4.69; C3 0.69 1.19 3.81; H4 1.28 1.49 4.69; Zn(l) 1.66 -0.16 2.21; Zn(l) -1.18 -0.26 2.21; Zn(l) 0.33 2.34 2.21"}, "run_times": ["a search for a fragment's layers with the learned potential PET-MAD (118 atoms): 1,803 s on 16 vCPUs (AMD EPYC).", "anneals by molecular dynamics, and relaxations with a learned potential, and not DFT (112 atoms): 116 s on one shared H100.", "relaxations with a learned potential, and not DFT, 2 runs (112 to 116 atoms): 1 to 8 s each on one shared H100.", "rev-vdW-DF2 relaxation of a slab in our DFT code, 4 runs (112 to 116 atoms): 71 to 747 s each on 16 vCPUs (AMD EPYC, Intel Xeon).", "rev-vdW-DF2 single point on a slab in our DFT code, with a search for lower electronic states, 4 runs (112 to 116 atoms): 49 to 1,504 s each on 16 vCPUs (AMD EPYC, Intel Xeon).", "a search for a fragment's poses with the learned potential PET-MAD (116 atoms): 233 s on 16 vCPUs (AMD EPYC).", "r²SCAN+rVV10 single point on a slab in our DFT code, with a search for lower electronic states, 2 runs (112 to 116 atoms): 345 to 607 s each on 16 vCPUs (AMD EPYC, Intel Xeon).", "optB88-vdW single point on a slab in our DFT code, with a search for lower electronic states, 2 runs (112 to 116 atoms): 199 to 266 s each on 16 vCPUs (Intel Xeon).", "RPBE single point on a slab in our DFT code, with a search for lower electronic states, 2 runs (112 to 116 atoms): 77 to 88 s each on 16 vCPUs (AMD EPYC).", "rev-vdW-DF2 force constants of an adsorbate by finite differences in our DFT code (116 atoms): 1,021 s on 16 vCPUs (AMD EPYC)."]}